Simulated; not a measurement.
{"formula": "CsPbRhF6", "space_group": "Imma", "property": "refractive index and optical absorption", "method": {"name": "r²SCAN by independent particles, moved to HSE06's gap, without excitons, local fields, phonons or spin–orbit coupling", "program": "dft"}, "notes": ["If this gap lies between the filled and the empty d levels of Rh, excitations within that shell can absorb light far below it.", "The onsets share the error of HSE06's gap. In our tests on 13 compounds of Ru, Rh or Os without moments, to which it gave under 2.3 eV, HSE06's gap was always wider than the measured one, by 0.35 eV on average.", "In our tests on five halides of Tl or Pb, HSE06's gap with the coupling was 0.4 to 1.0 eV narrower than the measured one.", "The remaining notes are on the crystal's structure and ground state.", "In our tests on compounds of Rh, Ir, Pd, Pt or Au with oxygen or a halogen, the gap in r²SCAN was typically 30 to 50% narrower than HSE06's, which may itself be too wide."], "caution": "Some of these results are doubtful; see the notes after them.", "values": {"refractive_index_at_long_wavelengths": 1.68, "electronic_permittivity": 2.83, "refractive_index_at_589_nm": 1.71, "refractive_index_at_589_nm_by_polarisation": {"along a": 1.75, "along b": 1.7, "along c": 1.69}, "birefringence_at_long_wavelengths": 0.037, "birefringence_at_589_nm": 0.064, "abbe_number": 25, "onset_of_direct_absorption_at_1_per_μm_eV": 3.23, "onset_above_band_gap_eV": 0.3, "onset_of_direct_absorption_at_10_per_μm_eV": 6.37, "direct_absorption_at_589_nm_per_μm": 0, "efficiency_of_an_ideal_solar_cell_0.5_μm_thick_by_direct_absorption_percent": 2.4}, "structure": {"cell": {"a": 7.476, "b": 8.265, "c": 10.587}, "sites": [["Cs", "4e", 0, 0.25, 0.5996], ["Pb", "4a", 0, 0, 0], ["Rh", "4c", 0.25, 0.25, 0.25], ["F", "4e", 0, 0.25, 0.1856], ["F", "4e", 0, 0.25, 0.8853], ["F", "16j", 0.2829, 0.0802, 0.1205]], "relaxed_in": "r²SCAN", "starting_structure": "a calculated one from the Alexandria database"}, "ground_state": {"method": "r²SCAN", "program": "dft", "energy_above_hull_meV_per_atom": 19, "magnetic_order": "none"}, "notes_on_the_results": {"notes": ["The shift to HSE06's gap, of 1.60 eV, is probably set by d or f levels. It would then be false for the other transitions, and this spectrum far from the real one.", "Every transition is moved up by 1.60 eV, which makes the least direct gap 2.93 eV, as in HSE06. That is also its band gap.", "The transition across r²SCAN's least direct gap, at Γ, is forbidden or nearly so: its Kane energy 2|p|²/m is under 0.01 eV. No transition at that point up to 3.0 eV higher has a mean Kane energy of 1 eV.", "Some polarisation reaches 1 per μm at 3.17 eV, and at 4.61 eV all of them do, a spread of 1.44 eV. By axis, it is first reached at 3.17 eV along a, 4.61 eV along b and 4.48 eV along c.", "Up to 10 eV, the mean ε₂, smoothed by 0.1 eV, has peaks of 0.66 at 3.7 eV and 4.0 at 8.4 eV.", "Sunlight (AM1.5G) offers 2.2 mA/cm² above the band gap of 2.93 eV, of which a film 500 nm thick on a mirror, with no reflection at its front, absorbs 1.0. With only the radiative loss of a perfect absorber with that gap, a film's efficiency would be 2.4%. That is as uncertain as the absorption near the edge.", "The shift exceeds the gap that it corrects, so the strength of the absorption near the edge is uncertain. If p, d or f levels of Pb form a band edge, spin–orbit coupling mixes them, which can brighten a weak or forbidden transition, though not one that parity forbids, and can shrink the spread between polarisations.", "The remaining notes are on the crystal's structure and ground state.", "The crystal's relaxation moved far from the starting structure."], "on_the_method": {"known_error": "In our test on pyrite, in which so large a shift was set by d levels, this method put the edge of absorption over 1 eV too high."}}, "run_times": {"this_property": ["HSE06 single point (18 atoms, 4×4×4 k-mesh): 48 s on 16 vCPUs (Intel Xeon).", "r²SCAN single point with independent-particle optics (18 atoms, 72 k-points, 36-point k-mesh for the optics, 157 bands, k·p interpolation between the k-points): 3.3 min on 4 vCPUs (Intel Xeon).", "r²SCAN single point with independent-particle optics (18 atoms, 72 k-points, 1 k-point for the optics, 35 empty bands): 51 s on 4 vCPUs (Intel Xeon).", "Together these used 30 vCPU-minutes."]}}